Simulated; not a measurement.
{"formula": "La3GeS6", "space_group": "Cmc2_1", "property": "electric field gradients and quadrupole couplings", "method": {"name": "r²SCAN+rVV10", "program": "dft", "known_error": "In our tests on 74 crystals, none a known magnet or with a U, 83 quadrupole couplings lay typically 10% from the measured ones, but small ones can be far off, and in four salts with nearly degenerate d orbitals Fe's Mössbauer splittings were mostly 1.6 to 3 times too large."}, "notes": ["The gradients are for atoms at rest. Vzz is the tensor's principal value of largest size. A coupling is the size of eQVzz/h, for the isotope's tabulated quadrupole moment Q (Stone, IAEA, INDC(NDS)-0833, 2021). A site's number counts its element's sites in the structure's order.", "The gradients are those of the magnetic state, whose order, uneven filling of the orbitals or slight distortion can give a site a gradient or an asymmetry that the structure's symmetry forbids. Where it makes a site's atoms differ, the largest is given. An NQR line leaves out the hyperfine field of that order, which would split it.", "The remaining notes are on the crystal's structure and ground state.", "r²SCAN+rVV10 can choose the wrong magnetic order, or give one to a crystal that really has none."], "caution": "Some of these results are doubtful; see the notes after them.", "values": {"sites": {"La1": {"Vzz_1e21_V_per_m2": -0.9, "asymmetry": 0.91, "Vzz_axis": "at 39° to its shortest bond (to S)", "isotope": "139La", "quadrupole_coupling_size_MHz": 4.5, "highest_NQR_line_MHz": 0.879}, "La2": {"Vzz_1e21_V_per_m2": -9.21, "asymmetry": 0.76, "Vzz_axis": "at 38° to its shortest bond (to S)", "isotope": "139La", "quadrupole_coupling_size_MHz": 45.9, "highest_NQR_line_MHz": 9.23}, "Ge": {"Vzz_1e21_V_per_m2": 3.01, "asymmetry": 0.04, "isotope": "73Ge", "quadrupole_coupling_size_MHz": 14.3, "highest_NQR_line_MHz": 2.38}, "S1": {"Vzz_1e21_V_per_m2": 11.9, "asymmetry": 0.09, "isotope": "33S", "quadrupole_coupling_size_MHz": 20.0, "highest_NQR_line_MHz": 10.0}, "S2": {"Vzz_1e21_V_per_m2": 9.3, "asymmetry": 0.15, "isotope": "33S", "quadrupole_coupling_size_MHz": 15.6, "highest_NQR_line_MHz": 7.84}, "S3": {"Vzz_1e21_V_per_m2": -0.98, "asymmetry": 0.34, "isotope": "33S", "quadrupole_coupling_size_MHz": 1.64, "highest_NQR_line_MHz": 0.834}, "S4": {"Vzz_1e21_V_per_m2": 11.4, "asymmetry": 0.19, "isotope": "33S", "quadrupole_coupling_size_MHz": 19.2, "highest_NQR_line_MHz": 9.63}}}, "structure": {"cell": {"a": 11.094, "b": 13.845, "c": 6.865}, "sites": [["La", "4a", 0, 0.1036, 0], ["La", "8b", 0.1861, 0.3989, 0.0681], ["Ge", "4a", 0, 0.3072, 0.6152], ["S", "4a", 0, 0.2814, 0.2546], ["S", "4a", 0, 0.4636, 0.7649], ["S", "8b", 0.1608, 0.0218, 0.2846], ["S", "8b", 0.1613, 0.2394, 0.7775]], "relaxed_in": "r²SCAN+rVV10", "starting_structure": "a calculated one from the Alexandria database"}, "ground_state": {"method": "r²SCAN+rVV10", "program": "dft", "energy_above_hull_meV_per_atom": 98, "magnetic_order": "antiferromagnetic"}, "notes_on_the_results": {"notes": ["Where the asymmetry is near 1, Vzz's sign and axis say little.", "The remaining notes are on the crystal's structure and ground state.", "In r²SCAN+rVV10, a gap as narrow as this crystal's is often half the real one, or less."]}, "run_times": {"this_property": ["r²SCAN+rVV10 single point with electric field gradients (20 atoms, 90 k-points, spin-polarised): 89 s on 16 vCPUs (AMD EPYC)."]}}